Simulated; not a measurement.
{"formula": "HoSeF", "space_group": "Pnma", "property": "refractive index and optical absorption", "method": {"name": "r²SCAN by independent particles, moved to HSE06's gap, without excitons, local fields, phonons or spin–orbit coupling", "program": "our DFT code"}, "notes": ["The 4f electrons of Ho are held in the core, so every transition from or to them is missing, and the real crystal can absorb light below these onsets.", "The onsets share the error of HSE06's gap. In our tests on six semiconductors with 4f electrons in the core, HSE06's gap was narrower than the measured one, mostly an edge of absorption, by 0.35 eV on average and by up to 0.6.", "The remaining notes are on the crystal's structure and ground state.", "Ho is calculated as trivalent, with its 4f electrons held in the core, so their moment and levels are left out. Its PAW file is pslibrary's, regenerated with an added f projector that was set by agreement with VASP.", "The gap in r²SCAN is usually too narrow, but the 4f levels that are left out, above all Pr's and Tb's, can really lie inside a wide gap, and make the real one narrower still."], "caution": "The crystal's structure or ground state is in some doubt; see the notes after the results.", "structure": {"cell": {"a": 9.878, "b": 4.067, "c": 6.273}, "sites": [["Ho", "4c", 0.0781, 0.25, 0.2326], ["Se", "4c", 0.3339, 0.25, 0.0343], ["F", "4c", 0.4673, 0.25, 0.5913]], "relaxed_in": "r²SCAN", "starting_structure": "a calculated one from the Materials Project"}, "values": {"refractive_index_at_long_wavelengths": 2.19, "electronic_permittivity": 4.78, "refractive_index_at_589_nm": 2.28, "refractive_index_at_589_nm_by_polarisation": {"along a": 2.43, "along b": 2.17, "along c": 2.23}, "birefringence_at_long_wavelengths": 0.223, "birefringence_at_589_nm": 0.267, "abbe_number": 17, "onset_of_direct_absorption_at_1_per_μm_eV": 4.31, "onset_above_band_gap_eV": 0.51, "onset_of_direct_absorption_at_10_per_μm_eV": 4.45, "direct_absorption_at_589_nm_per_μm": 0, "efficiency_of_an_ideal_solar_cell_0.5_μm_thick_by_direct_absorption_percent": 0.0}, "ground_state": {"method": "r²SCAN", "program": "our DFT code", "energy_above_hull_meV_per_atom": 0, "magnetic_order_without_4f_moments": "none"}, "notes_on_the_results": {"notes": ["Every transition is moved up by 0.50 eV, which makes the least direct gap 4.19 eV, as in HSE06. The band gap in HSE06 is 3.80 eV, and without phonons nothing is absorbed between the two.", "The transition across r²SCAN's least direct gap, at Γ, is forbidden or nearly so: its Kane energy 2|p|²/m is under 0.01 eV. The first transition at that point whose mean Kane energy is 1 eV or more lies 0.21 eV higher.", "The polarisations' onsets lie close together: their spread, from where one reaches 1 per μm to where all do, is 0.04 eV.", "Up to 11 eV, the mean ε₂, smoothed, has peaks of 8.6 at 5.0 eV and 6.1 at 6.9 eV.", "The remaining notes are on the crystal's structure and ground state.", "Learned potentials relaxed some other structures of this formula and put them higher, and DFT didn't calculate them, so one may still be lower."], "on_the_method": {"known_error": "We have no test with 4f electrons held in the core, and in our tests on 54 other crystals with direct gaps over 1.2 eV, it missed the refractive index measured below the gap by 3% on average."}}, "run_times": {"this_property": ["Our DFT code, HSE06 single point with band energies (12 atoms, 30 k-points, bands at 6 k-points): 91 s on 16 vCPUs (AMD EPYC).", "Our DFT code, r²SCAN single point with independent-particle optics, 2 runs (12 atoms, 60 k-points): 14 s (1 k-point for the optics, 46 empty bands) and 3.9 min (69 empty bands) on 4 vCPUs (AMD EPYC).", "Together these used 41 vCPU-minutes."]}}